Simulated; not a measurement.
{"subject": "A step of wet etching: the Si–N bond of Si(NH₂)₃–N(SiH₃)₂, attacked in water by NH₂OH, by its O, with 3 further water molecules", "context": "The cluster is a free molecule that stands for one site of silicon nitride, with no lattice to hold it. The etchant is met in hydroxylamine strippers. Clusters and etchants are crossed systematically, so this needn't be a workable etch, and one step's rate isn't a film's etch rate.", "cluster_smiles": "N[Si:1](N)(N)[N:2]([SiH3])[SiH3]", "etchant_smiles": "[OH:3]N", "numbered_atoms": "1 is the centre, 2 leaves it, and 3 or an atom like it attacks. Protons on N, O, S and halogens are free to move, so the names are of the starting forms.", "total_charge": 0, "method": {"search": "A learned potential (OrbMol-v2), with a correction for the solvent that we fitted to DFT, searched at random for the complexes, intermediates and saddles, with protons passing directly or by way of the other molecules. It kept only paths on which the named etchant breaks the named bond, though a water may bind the centre too, and which leave the cluster's other bonds whole. So an attack by another of the molecules, on another bond or on a capping group may be faster. Most of that search ran on a quicker network that we taught to copy the potential, which then refined the lowest. All structures are closed shells, so no path by way of radicals, or of the solid's own electrons and holes, was searched.", "structures_and_vibrations": "B3LYP-D4 in PySCF, in a C-PCM continuum of water with SMD's radii (but at least 2 Å for metals), then converged the lowest candidates, followed each saddle downhill to both its ends by relaxations in short steps, and gave the vibrations, by differences of its forces. Its basis is def2-SVP on H to F, and def2-TZVP on heavier atoms without the main groups' f functions, with diffuse functions on N, chalcogens and halogens. Every structure, vibration and energy here is from DFT or beyond. ", "energies": "Final energies are single points by PySCF, in the def2-TZVPD basis with density fitting, in SMD's continuum of water at 25 °C, with SMD18's radii for Br and I and at least 2 Å for each metal. Elements past Kr have def2's scalar-relativistic core potentials, and there is no other relativity, no spin–orbit coupling and no counterpoise correction. The second continuum is C-PCM, with 1.2 times the van der Waals radii (1.32 Å for H, and at least 2.4 Å for metals) and no surface tensions. The values in a vacuum are on the same structures. There most ions with two or more negative charges don't bind their last electrons, which only the basis holds in. CCSD(T) is a composite estimate of its basis limit in a vacuum, with ωB97M-V's solvation energy added: Hartree–Fock in quadruple zeta, MP2's correlation extrapolated from triple and quadruple zeta (both by PySCF), and Psi4's DLPNO-CCSD(T) less its local MP2 in triple zeta, with its normal cut-offs, but for a tight one on pairs and looser ones on triples. The bases are jun-cc-pV(n+d)Z for H, B to F and Al to Cl, cc-pwCVnZ for the d block, and aug-cc-pwCVnZ less its highest diffuse shell for the heavier p block, with core potentials from Cu on. The d block's outer cores and the heavier p block's d shells are correlated, and other cores are frozen. On 14 small reactions of ours, the local approximation was 0.014 eV (0.6% of their mean size) from canonical CCSD(T) on average, and at most 0.04 eV (3%), and bound every complex a little too weakly. ωB97M-V was repeated in def2-QZVPPD, as a check of the basis. Psi4 repeated ωB97M-V as a second code, with PCMSolver's IEF-PCM on the same spheres, in the median of five tilings. It began from PySCF's orbitals in a small basis, and took from PySCF SMD's surface tensions and any core potentials' integrals.", "charges_and_bond_orders": "Charges, Wiberg's bond orders (both in intrinsic atomic orbitals) and frontier levels are ωB97M-V's in SMD. Atoms are numbered by their lines in that point's own structure, and angles are in degrees.", "free_energies": "A free energy adds to each method's energy the zero-point and thermal terms of a rigid rotor and harmonic oscillator, with Grimme's free-rotor entropy for soft modes, at 1 mol/L. Each state is the lowest arrangement that was found for it, with no symmetry number or entropy of conformers, so values are for one bond. Changes of conformer and of hydrogen bonds, the moves of protons away from an intermediate's centre or within the reactants' and products' complexes, and a metal's uptake of water are all taken to be fast.", "barriers_and_rates": "The barrier is the largest rise in free energy along the path, from the separate reactants, their complex, or any intermediate that is reached before that rise's top. B3LYP-D4, with estimated thermal terms, judges which minima off the path are so reached. But where such a minimum seemed deep enough to raise the barrier, and its way in lay within about 30 kJ/mol of that top, ωB97M-V at 25 °C settles it for all methods. Every method's barrier is along the path that is lowest by ωB97M-V, which needn't be its own lowest. Rates are Eyring's, with no tunnelling or recrossing. The continuum is that of pure water at 25 °C at every temperature, which is a rough stand-in for a hot or concentrated bath, and its own entropy is counted in the energy. Bringing molecules together costs a gas's entropy here, so a barrier from the separate reactants probably grows too fast with temperature, by roughly 15 kJ/mol in 100 K, and these rates give no reliable activation energy."}, "known_errors": "These calculations missed their check against measurements, in every method. On 31 measured rates of molecules in water, ωB97M-V's barriers are 13 kJ/mol (17%) off on average, which is over a hundredfold in rate. It orders 49 of 53 clearly different pairs of molecules' rates rightly, but its differences are about as far off as the measured ones are large. Against 19 etch rates of Si, Ge and their compounds, each taken as one site's barrier, it's 27 kJ/mol (30%) off, and orders only 16 of 21 clear pairs rightly, so it doesn't predict selectivities. Its 22 activation energies are 30 kJ/mol (51%) too low on average. No molecule tested an oxidation, fluoride's attack on Si, or any bond of Si or Ge but Si–O, and nothing tested HfO₂, ZrO₂, a low-k film or any III–V compound but AlN. For Si–N bonds, ωB97M-V's barriers are 38 kJ/mol (40%) too low on average against six etch rates of silicon nitride, and they wrongly make it faster than silica in dilute HF. In our own tests, three new searches in place of the one, with an earlier and less thorough way of following them up, moved 102 barriers by 4 kJ/mol (6%) on average, 13 of them by over 10, and by at most 26. Converging and vibrating the structures again in a triple-zeta basis on every atom moved 21 smaller cases' barriers by 1.2 kJ/mol (1.4%) on average, and by at most 4. The forces leave out the grid's response. Adding it, on a finer grid, moved 34 structures' free energies by 0.3 kJ/mol on average (0.4% of a typical barrier), and by at most 3.", "separate_reactants": {"about": "The zero of every level is the cluster alone at 1 mol/L, and the etchant together with its waters at 1 mol/L, each in the continuum.", "cluster": {"centre": "Si2", "centre's_charge": 1.73, "centre's_neighbours": [{"atoms": "Si2–N5", "group": "N(Si)(Si), which leaves", "length_ang": 1.753, "bond_order": 0.69, "charge": -1.33, "hydrogen_bonds_accepted": 0}, {"atoms": "Si2–N1", "group": "NH₂", "length_ang": 1.714, "bond_order": 0.82, "charge": -1.05, "hydrogen_bonds_accepted": 0, "angle_from_the_leaving_atom": 118}, {"atoms": "Si2–N3", "group": "NH₂", "length_ang": 1.719, "bond_order": 0.8, "charge": -1.04, "hydrogen_bonds_accepted": 0, "angle_from_the_leaving_atom": 104}, {"atoms": "Si2–N4", "group": "NH₂", "length_ang": 1.718, "bond_order": 0.8, "charge": -1.04, "hydrogen_bonds_accepted": 0, "angle_from_the_leaving_atom": 104}], "highest_filled_eV": -9.353, "lowest_empty_eV": 0.843}, "etchant_with_its_waters": {"molecules": "H₃NO + 3 H₂O", "highest_filled_eV": -10.059}}, "mechanism": "associative: the centre takes a new group, and the bond breaks afterwards", "lowest_path_found": [{"point": "the reactants' complex", "molecules": "Si₃H₁₂N₄ + H₃NO + 3 H₂O", "free_energy_at_25_C_kJ_per_mol": {"ωB97M-V": 21.1, "PBE0-D3(BJ)": 13.6, "r²SCAN-D4": 13.5, "LC-ωPBE-D3(BJ)": 19.0, "ωB97M-V in C-PCM": 31.5}, "energy_without_thermal_terms_by_ωB97M-V_kJ_per_mol": -37.6, "centre": "Si2", "centre's_charge": 1.74, "centre's_neighbours": [{"atoms": "Si2–N5", "group": "N(Si)(Si), which leaves", "length_ang": 1.744, "bond_order": 0.72, "charge": -1.33, "hydrogen_bonds_accepted": 0}, {"atoms": "Si2–N1", "group": "NH₂", "length_ang": 1.738, "bond_order": 0.76, "charge": -1.0, "hydrogen_bonds_accepted": 1, "angle_from_the_leaving_atom": 114}, {"atoms": "Si2–N3", "group": "NH₂", "length_ang": 1.731, "bond_order": 0.77, "charge": -1.01, "hydrogen_bonds_accepted": 1, "angle_from_the_leaving_atom": 111}, {"atoms": "Si2–N4", "group": "NH₂", "length_ang": 1.704, "bond_order": 0.84, "charge": -1.04, "hydrogen_bonds_accepted": 0, "angle_from_the_leaving_atom": 106}]}, {"point": "saddle 1", "what": "Between the two ends of its descents, Si2–O8 forms.", "unstable_mode_per_cm": "83i", "that_mode_mostly_changes": ["Si2–O8"], "free_energy_at_25_C_kJ_per_mol": {"ωB97M-V": 71.5, "PBE0-D3(BJ)": 66.3, "r²SCAN-D4": 59.2, "LC-ωPBE-D3(BJ)": 68.6, "ωB97M-V in C-PCM": 85.5}, "energy_without_thermal_terms_by_ωB97M-V_kJ_per_mol": 13.5, "centre": "Si2", "centre's_charge": 1.73, "centre's_neighbours": [{"atoms": "Si2–N5", "group": "N(Si)(Si), which leaves", "length_ang": 1.751, "bond_order": 0.73, "charge": -1.32, "hydrogen_bonds_accepted": 0}, {"atoms": "Si2–N1", "group": "NH₃", "length_ang": 1.825, "bond_order": 0.58, "charge": -0.8, "hydrogen_bonds_accepted": 0, "angle_from_the_leaving_atom": 103}, {"atoms": "Si2–N3", "group": "NH₂", "length_ang": 1.706, "bond_order": 0.84, "charge": -1.02, "hydrogen_bonds_accepted": 0, "angle_from_the_leaving_atom": 105}, {"atoms": "Si2–N4", "group": "NH₂", "length_ang": 1.703, "bond_order": 0.84, "charge": -1.02, "hydrogen_bonds_accepted": 0, "angle_from_the_leaving_atom": 104}, {"atoms": "Si2–O8", "group": "O(N)", "length_ang": 2.687, "bond_order": 0.11, "charge": -0.66, "hydrogen_bonds_accepted": 2, "angle_from_the_leaving_atom": 173}]}, {"point": "intermediate 1", "what": "an adduct", "molecules": "Si₃H₁₅N₅O + 3 H₂O", "free_energy_at_25_C_kJ_per_mol": {"ωB97M-V": 3.1, "PBE0-D3(BJ)": 4.5, "r²SCAN-D4": -2.5, "LC-ωPBE-D3(BJ)": -0.6, "ωB97M-V in C-PCM": 19.0}, "energy_without_thermal_terms_by_ωB97M-V_kJ_per_mol": -63.8, "centre": "Si2", "centre's_charge": 1.7, "centre's_neighbours": [{"atoms": "Si2–N5", "group": "N(Si)(Si), which leaves", "length_ang": 1.77, "bond_order": 0.64, "charge": -1.33, "hydrogen_bonds_accepted": 0}, {"atoms": "Si2–N1", "group": "NH₂", "length_ang": 1.744, "bond_order": 0.76, "charge": -0.99, "hydrogen_bonds_accepted": 1, "angle_from_the_leaving_atom": 116}, {"atoms": "Si2–N3", "group": "NH₃", "length_ang": 2.075, "bond_order": 0.37, "charge": -0.76, "hydrogen_bonds_accepted": 0, "angle_from_the_leaving_atom": 89}, {"atoms": "Si2–N4", "group": "NH₂", "length_ang": 1.717, "bond_order": 0.82, "charge": -1.01, "hydrogen_bonds_accepted": 0, "angle_from_the_leaving_atom": 115}, {"atoms": "Si2–O8", "group": "O(N)", "length_ang": 1.776, "bond_order": 0.53, "charge": -0.62, "hydrogen_bonds_accepted": 1, "angle_from_the_leaving_atom": 92}]}, {"point": "saddle 2", "what": "Between the two ends of its descents, H14 moves from O12 to N1.", "unstable_mode_per_cm": "981i", "that_mode_mostly_changes": ["N1–H14", "O12–H14"], "free_energy_at_25_C_kJ_per_mol": {"ωB97M-V": 34.4, "PBE0-D3(BJ)": 30.3, "r²SCAN-D4": 19.6, "LC-ωPBE-D3(BJ)": 29.4, "ωB97M-V in C-PCM": 45.1}, "energy_without_thermal_terms_by_ωB97M-V_kJ_per_mol": -21.2, "centre": "Si2", "centre's_charge": 1.71, "centre's_neighbours": [{"atoms": "Si2–N5", "group": "N(Si)(Si), which leaves", "length_ang": 1.772, "bond_order": 0.66, "charge": -1.33, "hydrogen_bonds_accepted": 0}, {"atoms": "Si2–N1", "group": "NH₂", "length_ang": 1.848, "bond_order": 0.58, "charge": -0.89, "hydrogen_bonds_accepted": 1, "angle_from_the_leaving_atom": 99}, {"atoms": "Si2–N3", "group": "NH₃", "length_ang": 2.054, "bond_order": 0.38, "charge": -0.75, "hydrogen_bonds_accepted": 0, "angle_from_the_leaving_atom": 89}, {"atoms": "Si2–N4", "group": "NH₂", "length_ang": 1.713, "bond_order": 0.85, "charge": -1.02, "hydrogen_bonds_accepted": 0, "angle_from_the_leaving_atom": 117}, {"atoms": "Si2–O8", "group": "O(N)", "length_ang": 1.71, "bond_order": 0.65, "charge": -0.64, "hydrogen_bonds_accepted": 1, "angle_from_the_leaving_atom": 113}], "other_changing_bonds": [{"atoms": "N1–H14", "length_ang": 1.316, "bond_order": 0.42}, {"atoms": "O12–H14", "length_ang": 1.202, "bond_order": 0.45}]}, {"point": "intermediate 2", "what": "an adduct", "molecules": "Si₃H₁₆N₅O⁺ + OH⁻ + 2 H₂O", "free_energy_at_25_C_kJ_per_mol": {"ωB97M-V": 33.0, "PBE0-D3(BJ)": 29.4, "r²SCAN-D4": 21.2, "LC-ωPBE-D3(BJ)": 27.4, "ωB97M-V in C-PCM": 44.7}, "energy_without_thermal_terms_by_ωB97M-V_kJ_per_mol": -31.0, "centre": "Si2", "centre's_charge": 1.72, "centre's_neighbours": [{"atoms": "Si2–N5", "group": "N(Si)(Si), which leaves", "length_ang": 1.766, "bond_order": 0.65, "charge": -1.34, "hydrogen_bonds_accepted": 0}, {"atoms": "Si2–N1", "group": "NH₃", "length_ang": 1.918, "bond_order": 0.49, "charge": -0.78, "hydrogen_bonds_accepted": 0, "angle_from_the_leaving_atom": 94}, {"atoms": "Si2–N3", "group": "NH₃", "length_ang": 2.0, "bond_order": 0.42, "charge": -0.75, "hydrogen_bonds_accepted": 0, "angle_from_the_leaving_atom": 91}, {"atoms": "Si2–N4", "group": "NH₂", "length_ang": 1.705, "bond_order": 0.86, "charge": -1.02, "hydrogen_bonds_accepted": 0, "angle_from_the_leaving_atom": 118}, {"atoms": "Si2–O8", "group": "O(N)", "length_ang": 1.689, "bond_order": 0.69, "charge": -0.65, "hydrogen_bonds_accepted": 0, "angle_from_the_leaving_atom": 113}]}, {"point": "saddle 3", "what": "Between the two ends of its descents, Si2–O11 forms.", "unstable_mode_per_cm": "120i", "that_mode_mostly_changes": ["Si2–O11"], "free_energy_at_25_C_kJ_per_mol": {"ωB97M-V": 68.1, "PBE0-D3(BJ)": 66.4, "r²SCAN-D4": 55.6, "LC-ωPBE-D3(BJ)": 64.6, "ωB97M-V in C-PCM": 77.9}, "energy_without_thermal_terms_by_ωB97M-V_kJ_per_mol": -0.4, "centre": "Si2", "centre's_charge": 1.7, "centre's_neighbours": [{"atoms": "Si2–N5", "group": "N(Si)(Si), which leaves", "length_ang": 1.778, "bond_order": 0.65, "charge": -1.33, "hydrogen_bonds_accepted": 0}, {"atoms": "Si2–N1", "group": "NH₃", "length_ang": 1.927, "bond_order": 0.48, "charge": -0.76, "hydrogen_bonds_accepted": 0, "angle_from_the_leaving_atom": 96}, {"atoms": "Si2–N3", "group": "NH₃", "length_ang": 1.947, "bond_order": 0.47, "charge": -0.76, "hydrogen_bonds_accepted": 0, "angle_from_the_leaving_atom": 96}, {"atoms": "Si2–N4", "group": "NH₂", "length_ang": 1.742, "bond_order": 0.78, "charge": -1.01, "hydrogen_bonds_accepted": 0, "angle_from_the_leaving_atom": 104}, {"atoms": "Si2–O8", "group": "O(N)", "length_ang": 1.726, "bond_order": 0.64, "charge": -0.64, "hydrogen_bonds_accepted": 0, "angle_from_the_leaving_atom": 101}, {"atoms": "Si2–O11", "group": "OH", "length_ang": 2.7, "bond_order": 0.12, "charge": -0.92, "hydrogen_bonds_accepted": 2, "angle_from_the_leaving_atom": 173}], "other_imaginary_modes_counted_as_real_per_cm": ["14i"]}, {"point": "intermediate 3", "what": "an adduct", "molecules": "Si₃H₁₇N₅O₂ + 2 H₂O", "free_energy_at_25_C_kJ_per_mol": {"ωB97M-V": -2.5, "PBE0-D3(BJ)": -0.3, "r²SCAN-D4": -9.7, "LC-ωPBE-D3(BJ)": -6.7, "ωB97M-V in C-PCM": 11.5}, "energy_without_thermal_terms_by_ωB97M-V_kJ_per_mol": -87.4, "centre": "Si2", "centre's_charge": 1.7, "centre's_neighbours": [{"atoms": "Si2–N5", "group": "N(Si)(Si), which leaves", "length_ang": 1.849, "bond_order": 0.59, "charge": -1.32, "hydrogen_bonds_accepted": 0}, {"atoms": "Si2–N1", "group": "NH₃", "length_ang": 2.001, "bond_order": 0.41, "charge": -0.74, "hydrogen_bonds_accepted": 0, "angle_from_the_leaving_atom": 91}, {"atoms": "Si2–N3", "group": "NH₃", "length_ang": 2.022, "bond_order": 0.41, "charge": -0.74, "hydrogen_bonds_accepted": 0, "angle_from_the_leaving_atom": 91}, {"atoms": "Si2–N4", "group": "NH₂", "length_ang": 1.821, "bond_order": 0.64, "charge": -0.98, "hydrogen_bonds_accepted": 1, "angle_from_the_leaving_atom": 95}, {"atoms": "Si2–O8", "group": "O(N)", "length_ang": 1.792, "bond_order": 0.52, "charge": -0.63, "hydrogen_bonds_accepted": 0, "angle_from_the_leaving_atom": 83}, {"atoms": "Si2–O11", "group": "OH", "length_ang": 1.753, "bond_order": 0.59, "charge": -0.92, "hydrogen_bonds_accepted": 1, "angle_from_the_leaving_atom": 175}]}, {"point": "saddle 4", "what": "Between the two ends of its descents, Si2–N5 breaks.", "unstable_mode_per_cm": "92i", "that_mode_mostly_changes": ["Si2–N5"], "free_energy_at_25_C_kJ_per_mol": {"ωB97M-V": 63.6, "PBE0-D3(BJ)": 64.2, "r²SCAN-D4": 50.7, "LC-ωPBE-D3(BJ)": 67.2, "ωB97M-V in C-PCM": 73.1}, "energy_without_thermal_terms_by_ωB97M-V_kJ_per_mol": -11.4, "centre": "Si2", "centre's_charge": 1.78, "centre's_neighbours": [{"atoms": "Si2–N5", "group": "N(Si)(Si), which leaves", "length_ang": 2.804, "bond_order": 0.09, "charge": -1.4, "hydrogen_bonds_accepted": 1}, {"atoms": "Si2–N1", "group": "NH₂", "length_ang": 1.752, "bond_order": 0.74, "charge": -1.0, "hydrogen_bonds_accepted": 1, "angle_from_the_leaving_atom": 178}, {"atoms": "Si2–N3", "group": "NH₃", "length_ang": 1.905, "bond_order": 0.49, "charge": -0.76, "hydrogen_bonds_accepted": 0, "angle_from_the_leaving_atom": 73}, {"atoms": "Si2–N4", "group": "NH₃", "length_ang": 1.9, "bond_order": 0.49, "charge": -0.76, "hydrogen_bonds_accepted": 0, "angle_from_the_leaving_atom": 71}, {"atoms": "Si2–O8", "group": "O(N)", "length_ang": 1.745, "bond_order": 0.6, "charge": -0.66, "hydrogen_bonds_accepted": 0, "angle_from_the_leaving_atom": 80}, {"atoms": "Si2–O11", "group": "OH", "length_ang": 1.696, "bond_order": 0.67, "charge": -0.94, "hydrogen_bonds_accepted": 0, "angle_from_the_leaving_atom": 83}]}, {"point": "the products' complex", "molecules": "SiH₁₀N₄O₂ + Si₂H₇N + 2 H₂O", "free_energy_at_25_C_kJ_per_mol": {"ωB97M-V": -25.1, "PBE0-D3(BJ)": -21.9, "r²SCAN-D4": -32.9, "LC-ωPBE-D3(BJ)": -24.9, "ωB97M-V in C-PCM": -13.2}, "energy_without_thermal_terms_by_ωB97M-V_kJ_per_mol": -88.4, "centre": "Si2", "centre's_charge": 1.75, "centre's_neighbours": [{"atoms": "Si2–N5", "group": "NH(Si)(Si), which leaves", "length_ang": 3.801, "bond_order": 0, "charge": -1.19, "hydrogen_bonds_accepted": 1}, {"atoms": "Si2–N1", "group": "NH₃", "length_ang": 2.012, "bond_order": 0.4, "charge": -0.76, "hydrogen_bonds_accepted": 0}, {"atoms": "Si2–N3", "group": "NH₂", "length_ang": 1.743, "bond_order": 0.74, "charge": -1.03, "hydrogen_bonds_accepted": 1}, {"atoms": "Si2–N4", "group": "NH₂", "length_ang": 1.72, "bond_order": 0.81, "charge": -1.03, "hydrogen_bonds_accepted": 0}, {"atoms": "Si2–O8", "group": "O(N)", "length_ang": 1.787, "bond_order": 0.53, "charge": -0.64, "hydrogen_bonds_accepted": 1}, {"atoms": "Si2–O11", "group": "OH", "length_ang": 1.693, "bond_order": 0.67, "charge": -0.9, "hydrogen_bonds_accepted": 1}]}], "barrier": {"at_25_C_kJ_per_mol": {"ωB97M-V": 71.5, "PBE0-D3(BJ)": 66.4, "r²SCAN-D4": 60.5, "LC-ωPBE-D3(BJ)": 73.9, "ωB97M-V in C-PCM": 85.5}, "range_over_the_methods_kJ_per_mol": 25.0, "that_range_as_percent_of_ωB97M-V's_barrier": 35, "by_ωB97M-V_it_runs": "from the separate reactants to saddle 1", "its_parts_by_ωB97M-V_kJ_per_mol": {"energy_in_a_vacuum": 28.1, "the_continuum": -14.6, "zero_point_energy": 4.9, "thermal_enthalpy": -0.3, "minus_T_times_entropy": 53.5}, "the_same_rise_by_the_structures'_B3LYP-D4_kJ_per_mol": 71.9, "the_same_rise_in_repeats_kJ_per_mol": {"ωB97M-V/def2-QZVPPD": 75.4, "ωB97M-V by Psi4": 71.6}}, "rates": [{"celsius": 25, "barrier_by_ωB97M-V_kJ_per_mol": 71.5, "log10_of_the_rate_per_second_with_1_mol_per_L_of_etchant": {"ωB97M-V": 0.3, "PBE0-D3(BJ)": 1.2, "r²SCAN-D4": 2.2, "LC-ωPBE-D3(BJ)": -0.2, "ωB97M-V in C-PCM": -2.2}, "log10_of_the_dilute_rate_constant_from_the_separate_reactants_by_ωB97M-V_L_per_mol_s": 0.3}, {"celsius": 80, "barrier_by_ωB97M-V_kJ_per_mol": 82.1, "log10_of_the_rate_per_second_with_1_mol_per_L_of_etchant": {"ωB97M-V": 0.7, "PBE0-D3(BJ)": 1.3, "r²SCAN-D4": 2.5, "LC-ωPBE-D3(BJ)": 1.1, "ωB97M-V in C-PCM": -1.4}}], "net_reaction": {"about": "That bond's reaction with the neutral reagent, between separate molecules in the continuum with no explicit water, each at 1 mol/L but for water, which is pure. Against eight measured equilibria, ωB97M-V's net reactions are 28 kJ/mol (109%) too favourable for the four in which HF replaces a borate's OH, and 6 (47%) off on average for the rest.", "smiles": "NO + N[Si](N)(N)N([SiH3])[SiH3] >> NO[Si](N)(N)N + [SiH3]N[SiH3]", "free_energy_at_25_C_kJ_per_mol": {"ωB97M-V": -27.6, "PBE0-D3(BJ)": -22.2, "r²SCAN-D4": -30.2, "LC-ωPBE-D3(BJ)": -20.0, "CCSD(T)": -27.6, "ωB97M-V in C-PCM": -28.0}, "energy_without_thermal_terms_by_ωB97M-V_kJ_per_mol": -12.0}, "other_saddles_or_held_points": {"about": "These are the structures' own B3LYP-D4 energies, with no thermal terms, above the reactants' complex. None is on the paths above.", "list": [{"between": ["an adduct", "an adduct"], "is_a_saddle": true, "energy_kJ_per_mol": -5.0, "changing_bonds_ang": ["O–H 1.17", "O–H 1.25"]}, {"between": ["an adduct", "a side reaction's product"], "is_a_saddle": true, "energy_kJ_per_mol": 35.7, "changing_bonds_ang": ["Si–O 2.61", "N–Si 2.99"]}, {"between": ["the products' complex", "an adduct"], "is_a_saddle": true, "energy_kJ_per_mol": 42.0, "changing_bonds_ang": ["Si–N 2.39"]}, {"between": ["the products' complex", "a side reaction's product"], "is_a_saddle": true, "energy_kJ_per_mol": 49.7, "changing_bonds_ang": ["Si–N 2.74", "Si–O 2.87"]}, {"between": ["an adduct", "an adduct"], "is_a_saddle": true, "energy_kJ_per_mol": 50.9, "changing_bonds_ang": ["N–H 1.28", "O–H 1.23"]}, {"between": ["intermediate 3", "a side reaction's product"], "is_a_saddle": true, "energy_kJ_per_mol": 54.6, "changing_bonds_ang": ["N–Si 2.68", "N–H 1.22", "O–H 1.31"]}, {"between": ["the products' complex", "an adduct"], "is_a_saddle": true, "energy_kJ_per_mol": 56.4, "changing_bonds_ang": ["Si–N 2.14", "N–H 1.24", "O–H 1.28"]}, {"between": ["intermediate 3", "an adduct"], "is_a_saddle": true, "energy_kJ_per_mol": 60.2, "changing_bonds_ang": ["N–H 1.24", "O–H 1.28"]}, {"between": ["intermediate 1", "a side reaction's product"], "is_a_saddle": true, "energy_kJ_per_mol": 70.2, "changing_bonds_ang": ["Si–O 1.98", "N–H 1.28", "Si–O 2.61", "O–H 1.24", "O–H 1.57", "O–H 1.02"]}]}, "starts_in_the_search": 9803, "doubts": ["Some of these results are doubtful; see the notes after them."], "series": ["Si–N(SiH₃)₂, with NH₂ or OH on the centre, in which what changes is the number of OH groups on the centre", "Si–N(SiH₃)₂, with NH₂ or F on the centre, in which what changes is the number of F groups on the centre", "Si(NH₂)₃ bound to N, in which what changes is the group that leaves", "Si(NH₂)₃ bound to SiH₃ through a bridge, in which what changes is the bridge", "Si(NH₂)₃–N(SiH₃)₂ with each etchant"], "structures_ang": {"the separate cluster": ["N 1.807 -1.118 0.863", "Si 0.476 -0.040 0.820", "N 1.180 1.517 1.002", "N -0.638 -0.689 1.956", "N -0.447 0.081 -0.665", "Si -1.771 -1.019 -0.920", "Si 0.114 1.170 -1.901", "H 1.645 -2.122 0.871", "H 2.655 -0.896 0.346", "H 0.599 2.352 0.958", "H 1.931 1.647 1.678", "H -1.552 -0.261 2.090", "H -0.289 -1.055 2.839", "H -2.937 -0.713 -0.053", "H -2.219 -0.906 -2.331", "H -1.373 -2.428 -0.673", "H -0.627 0.890 -3.157", "H -0.118 2.595 -1.552", "H 1.563 0.993 -2.170"], "the reactants' complex": ["N -0.894 -0.385 -0.093", "Si 0.247 0.639 -0.910", "N 0.932 1.603 0.353", "N 1.366 -0.369 -1.706", "N -0.457 1.637 -2.155", "Si -1.045 0.870 -3.606", "Si -0.509 3.365 -1.957", "O 0.024 -2.880 0.617", "N 1.310 -2.750 1.230", "O -1.765 -2.809 2.843", "O -0.909 -0.252 3.615", "O 1.550 -0.249 2.453", "H -1.274 -0.012 0.779", "H -1.677 -0.718 -0.658", "H 1.795 2.107 0.147", "H 0.318 2.205 0.904", "H 1.795 -1.159 -1.231", "H 1.981 0.005 -2.426", "H -1.536 -0.491 -3.276", "H -2.163 1.663 -4.174", "H 0.005 0.745 -4.650", "H 0.850 3.955 -1.855", "H -1.181 3.945 -3.146", "H -1.266 3.756 -0.741", "H -0.250 -1.944 0.370", "H 1.993 -3.078 0.539", "H 1.318 -3.446 1.981", "H -1.499 -1.918 3.164", "H -1.200 -2.945 2.054", "H -0.801 -0.135 4.571", "H 0.013 -0.227 3.243", "H 1.527 -1.134 1.994", "H 1.403 0.407 1.727"], "saddle 1": ["N 0.114 -1.209 0.689", "Si -0.517 -0.060 -0.581", "N 0.196 -0.534 -2.056", "N -0.574 1.513 0.069", "N -2.202 -0.512 -0.731", "Si -2.672 -1.749 -1.866", "Si -3.342 0.142 0.418", "O 2.062 0.495 -0.074", "N 2.713 -0.766 0.092", "O 2.960 1.781 -2.129", "O 2.025 1.549 2.277", "O 0.044 0.009 3.308", "H 1.163 -1.352 0.558", "H 2.074 1.144 1.337", "H -0.306 -0.359 -2.924", "H 1.190 -0.362 -2.185", "H -1.268 2.164 -0.293", "H 0.288 1.996 0.300", "H -2.431 -1.328 -3.269", "H -1.925 -3.013 -1.634", "H -4.120 -2.020 -1.707", "H -4.612 -0.615 0.315", "H -2.831 0.020 1.807", "H -3.637 1.575 0.161", "H -0.017 -0.837 1.654", "H 3.496 -0.641 0.744", "H 0.770 0.619 3.011", "H 2.632 1.288 -1.299", "H 3.778 2.219 -1.855", "H 2.903 1.423 2.666", "H -0.748 0.566 3.356", "H 3.140 -1.022 -0.804", "H -0.345 -2.125 0.646"], "intermediate 1": ["N -1.430 0.948 0.636", "Si 0.119 0.407 0.045", "N 0.708 2.387 0.236", "N 0.718 0.513 -1.561", "N 1.313 -0.037 1.275", "Si 0.804 -0.098 2.925", "Si 2.903 -0.448 0.738", "O -0.404 -1.282 -0.127", "N -1.427 -1.591 -1.076", "O -2.107 -0.089 -3.322", "O -2.781 2.074 -1.657", "O 0.527 -3.488 1.087", "H -2.081 0.243 0.976", "H -1.518 1.793 1.196", "H 1.691 2.510 -0.019", "H 0.169 3.032 -0.351", "H -2.868 -0.573 -3.676", "H 0.552 -0.241 -2.220", "H 0.411 1.249 3.427", "H 1.918 -0.594 3.770", "H -0.369 -0.988 3.124", "H 3.722 -0.843 1.912", "H 2.910 -1.577 -0.228", "H 3.582 0.701 0.078", "H 0.958 1.377 -2.035", "H -1.181 -2.518 -1.435", "H -2.286 -1.735 -0.532", "H -1.822 -0.611 -2.514", "H -2.616 1.386 -2.339", "H 0.620 2.723 1.198", "H -2.336 1.699 -0.858", "H 1.377 -3.683 0.667", "H 0.224 -2.644 0.660"], "saddle 2": ["N 0.732 -0.917 -0.749", "Si -0.219 0.210 0.365", "N -1.245 1.677 1.373", "N -1.655 -0.005 -0.543", "N -0.082 -0.704 1.878", "Si 1.268 -0.489 2.938", "Si -1.304 -1.899 2.163", "O 0.914 1.485 0.242", "N 2.302 1.174 0.026", "O -1.622 -1.361 -3.592", "O 0.403 2.576 -2.426", "O 0.664 -0.041 -3.106", "H 0.336 -1.860 -0.759", "H 0.746 -0.477 -1.989", "H -2.121 1.331 1.776", "H -0.689 2.043 2.150", "H -2.534 0.473 -0.374", "H -1.687 -0.564 -1.393", "H 1.568 0.955 3.117", "H 2.509 -1.140 2.437", "H 0.956 -1.074 4.265", "H -1.390 -2.885 1.054", "H -2.651 -1.290 2.324", "H -0.973 -2.634 3.410", "H -1.438 -2.290 -3.390", "H 1.461 -0.315 -3.584", "H 2.508 1.512 -0.920", "H -0.744 -0.898 -3.475", "H 0.457 2.474 -1.459", "H -1.485 2.479 0.783", "H 2.790 1.816 0.656", "H 1.702 -1.009 -0.446", "H 0.523 1.644 -2.753"], "intermediate 2": ["N 0.741 -0.880 -0.660", "Si -0.254 0.296 0.482", "N -1.238 1.676 1.544", "N -1.627 0.149 -0.518", "N -0.141 -0.761 1.893", "Si 1.186 -0.560 2.987", "Si -1.395 -1.940 2.104", "O 0.939 1.491 0.466", "N 2.226 1.305 -0.150", "O -1.577 -1.469 -3.225", "O 1.140 2.407 -2.807", "O 0.628 -0.096 -3.291", "H 0.365 -1.831 -0.631", "H 0.757 -0.584 -1.681", "H -2.121 1.317 1.919", "H -0.688 1.993 2.347", "H -2.506 0.631 -0.356", "H -1.656 -0.423 -1.362", "H 1.171 0.785 3.623", "H 2.491 -0.701 2.290", "H 1.104 -1.585 4.055", "H -1.484 -2.852 0.934", "H -2.728 -1.304 2.276", "H -1.102 -2.747 3.313", "H -1.335 -2.355 -2.917", "H 1.304 -0.473 -3.873", "H 2.151 1.818 -1.038", "H -0.693 -0.966 -3.299", "H 0.306 2.782 -2.491", "H -1.464 2.514 0.999", "H 2.850 1.856 0.446", "H 1.718 -0.922 -0.360", "H 0.928 1.432 -3.018"], "saddle 3": ["N 1.107 -1.355 -0.849", "Si -0.265 -0.340 0.046", "N -1.522 1.006 0.678", "N -1.455 -0.905 -1.094", "N -0.450 -1.436 1.435", "Si 0.438 -1.117 2.883", "Si -1.586 -2.732 1.272", "O 0.893 0.780 0.665", "N 2.295 0.652 0.424", "O -1.251 3.092 -1.299", "O 0.350 1.272 -2.031", "O 2.690 2.302 -2.215", "H 1.015 -2.366 -0.723", "H 1.145 -1.155 -1.852", "H -2.467 0.628 0.789", "H -1.245 1.380 1.589", "H -2.306 -0.375 -1.260", "H -1.159 -1.339 -1.964", "H 0.093 0.197 3.489", "H 1.909 -1.137 2.673", "H 0.122 -2.162 3.891", "H -2.993 -2.280 1.116", "H -1.536 -3.543 2.520", "H -1.264 -3.652 0.151", "H -1.950 3.179 -1.963", "H 1.742 1.898 -2.196", "H 2.536 1.417 -0.215", "H -0.602 2.359 -1.666", "H -0.001 0.837 -2.820", "H -1.578 1.812 0.025", "H 2.731 0.866 1.324", "H 2.007 -1.033 -0.449", "H 2.558 3.248 -2.374"], "intermediate 3": ["N -0.691 -1.483 0.633", "Si 0.033 0.349 0.280", "N 0.829 2.195 0.063", "N -1.225 0.726 -0.983", "N 1.254 -0.345 -0.922", "Si 2.887 -0.451 -0.356", "Si 0.802 -1.000 -2.444", "O 1.303 -0.041 1.481", "N 1.316 0.619 2.740", "O -3.342 -0.928 -1.260", "O -1.034 0.977 1.522", "O -3.577 -0.061 1.492", "H -1.547 -1.699 0.117", "H -0.912 -1.591 1.625", "H 1.133 2.350 -0.902", "H 1.641 2.382 0.655", "H -1.847 1.468 -0.658", "H -0.853 1.058 -1.873", "H 3.453 0.804 0.208", "H 3.728 -0.695 -1.576", "H 3.234 -1.593 0.534", "H 0.405 0.032 -3.447", "H -0.352 -1.936 -2.338", "H 1.926 -1.766 -3.044", "H -3.597 -0.461 0.600", "H 2.105 1.275 2.718", "H -0.525 1.024 2.357", "H -2.493 -0.366 -1.254", "H -3.087 -1.788 -1.624", "H 0.135 2.915 0.277", "H 1.574 -0.098 3.423", "H -0.006 -2.204 0.401", "H -2.669 0.328 1.556"], "saddle 4": ["N -0.408 1.026 -2.160", "Si -0.517 0.303 -0.569", "N 1.281 0.235 0.059", "N -2.328 -0.008 -0.087", "N -0.610 -0.773 2.020", "Si -0.681 0.401 3.209", "Si -0.448 -2.436 2.082", "O -0.751 1.764 0.355", "N 0.304 2.726 0.399", "O 1.916 -2.016 -2.387", "O -0.469 -1.334 -1.011", "O 2.156 0.618 -3.173", "H -0.823 0.483 -2.917", "H -0.704 1.997 -2.254", "H 1.609 1.199 0.220", "H 1.198 -0.244 0.968", "H -2.206 -0.419 0.861", "H -2.799 -0.688 -0.687", "H 0.430 1.408 3.147", "H -0.617 -0.131 4.615", "H -1.931 1.229 3.183", "H -1.555 -3.184 1.399", "H -0.410 -3.010 3.472", "H 0.803 -2.955 1.434", "H -2.906 0.832 -0.013", "H 2.810 1.089 -2.635", "H 0.011 3.492 -0.215", "H 2.081 -1.112 -2.751", "H 1.717 -2.568 -3.158", "H 1.951 -0.263 -0.530", "H 0.273 3.103 1.350", "H 1.267 0.870 -2.784", "H 0.358 -1.637 -1.442"], "the products' complex": ["N -1.254 2.176 0.202", "Si 0.247 1.128 -0.632", "N -0.839 -0.229 -0.766", "N 1.155 1.412 0.801", "N -0.199 -1.852 1.685", "Si -1.107 -3.321 1.589", "Si 0.465 -1.116 3.105", "O 1.632 0.246 -1.336", "N 1.737 0.294 -2.760", "O -2.203 2.891 -3.036", "O 0.204 2.274 -1.877", "O 2.161 -2.164 -0.178", "H -0.963 3.132 0.425", "H -1.595 1.761 1.075", "H -1.848 -0.105 -0.762", "H -0.586 -0.983 -1.401", "H 0.773 1.766 1.671", "H 2.091 1.037 0.916", "H -0.455 -4.355 2.429", "H -1.140 -3.771 0.174", "H -2.517 -3.188 2.051", "H 0.334 -2.098 4.213", "H 1.902 -0.781 2.950", "H -0.256 0.126 3.488", "H 2.000 -1.294 -0.624", "H 1.361 -0.591 -3.117", "H 2.741 0.273 -2.958", "H -1.320 2.703 -2.633", "H -2.258 3.857 -3.068", "H -0.417 -1.200 0.903", "H 0.760 1.913 -2.606", "H -2.062 2.260 -0.422", "H 1.456 -2.201 0.498"]}, "notes_on_the_results": {"doubts": ["For saddle 1: Psi4's energy in water changes by 0.05 eV on another tiling of its cavity."]}, "run_times": ["search by a learned potential (OrbMol-v2) plus a model of solvation (33 atoms): 838 s on 32 vCPUs (Intel Xeon).", "convergence of saddles, with the descents to their ends, by B3LYP-D4 in C-PCM water, in PySCF, 13 runs (33 atoms): 395 to 2,938 s each on 16 vCPUs (AMD EPYC, Intel Xeon).", "relaxation of the lowest candidates by B3LYP-D4 in C-PCM water, in PySCF, 7 runs (33 atoms): 85 to 658 s each on 16 vCPUs (AMD EPYC, Intel Xeon).", "vibrations by B3LYP-D4 in C-PCM water, in PySCF, 9 runs (33 atoms): 740 to 1,228 s each on 32 vCPUs (AMD EPYC, Intel Xeon).", "def2-TZVPD single points in PySCF, in four functionals in SMD water, and in ωB97M-V also in C-PCM and a vacuum, 11 runs (33 atoms): 593 to 949 s each on 8 vCPUs (AMD EPYC, Intel Xeon).", "search by a learned potential (OrbMol-v2) plus a model of solvation, 3 runs (14 to 19 atoms): 127 to 363 s each on 16 vCPUs (AMD EPYC).", "relaxation of the lowest candidates by B3LYP-D4 in C-PCM water, in PySCF (19 atoms): 196 s on 8 vCPUs (AMD EPYC).", "vibrations by B3LYP-D4 in C-PCM water, in PySCF (19 atoms): 234 s on 16 vCPUs (AMD EPYC).", "relaxation of the lowest candidates by B3LYP-D4 in C-PCM water, in PySCF, 4 runs (5 to 14 atoms): 22 to 211 s each on 4 vCPUs (AMD EPYC).", "vibrations by B3LYP-D4 in C-PCM water, in PySCF, 4 runs (5 to 14 atoms): 15 to 307 s each on 4 vCPUs (AMD EPYC, Intel Xeon).", "search by a learned potential (OrbMol-v2) plus a model of solvation, 2 runs (5 to 10 atoms): 72 to 133 s each on 4 vCPUs (AMD EPYC).", "ωB97M-V/def2-QZVPPD single point in SMD water, in PySCF, 9 runs (33 atoms): 229 to 354 s each on 32 vCPUs (AMD EPYC, Intel Xeon).", "def2-TZVPD single points in PySCF, in four functionals in SMD water, and in ωB97M-V also in C-PCM and a vacuum, 5 runs (5 to 19 atoms): 28 to 182 s each on 4 vCPUs (AMD EPYC).", "ωB97M-V/def2-QZVPPD single point in SMD water, in PySCF (19 atoms): 126 s on 8 vCPUs (AMD EPYC).", "ωB97M-V/def2-QZVPPD single point in SMD water, in PySCF (14 atoms): 102 s on 4 vCPUs (AMD EPYC)."]}